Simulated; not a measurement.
{"formula": "MnRuGe", "space_group": "P-62m", "property": "optical response and colour of a metal", "method": {"name": "r²SCAN", "program": "dft", "known_error": "In our tests on 21 metals, its reflectance near 633 nm missed the measured one by 4 percentage points in the median, but by 19 to 28 in copper, TiN and AuAl₂, and in an earlier test by 38 in VN."}, "notes": ["The spectrum is that of independent particles, without local fields or spin–orbit coupling. The free electrons' damping isn't calculated, but taken as 0.1 eV. The transitions between bands are smeared by 0.1 eV, and their lifetimes, which would smooth peaks and dips, are left out.", "A reflectance is a flat surface's at normal incidence, and the colour is that of its mirror reflection in daylight. They and ε are means over polarisations. The film is free-standing and has that mean ε, and the sunlight is AM1.5G. The sphere is far smaller than the wavelength, and a value for a range is a mean over photon energy. The dip is the lowest clear local minimum from 390 to 750 nm, and its place is only rough.", "These are the figures of the magnetic order that is given, and can change much with that order. The plasma energy and colour can be far off if the moments are false.", "The lowest plasmon is taken as the first energy at which ε₁ rises through zero with an ε₂ under 2, or under 5 if that zero is sharp. The strongest peak of energy loss can lie far higher. Over 8 eV ε₁ often grazes zero, so the plasmon can be many eV wide, and another zero could have counted. Its energy hasn't been tested against measurement.", "The remaining notes are on the crystal's structure and ground state.", "r²SCAN can give a metal moments that are too large, or that the real one lacks, and can choose the wrong order.", "r²SCAN's large moments on Mn made several metals' volumes over 5% too large in our tests."], "values": {"unscreened_plasma_energy_of_free_electrons_eV": 2.97, "least_unscreened_plasma_energy_over_polarisations_eV": 2.31, "polarisation_of_plasmon_and_onset": "along c", "lowest_plasmon_eV": 20.11, "interband_onset_eV": null, "reflectance_percent": {"450 nm": 56, "550 nm": 51, "633 nm": 50, "650 nm": 51}, "permittivity_at_633_nm": {"ε1": 12, "ε2": 21}, "dip_in_reflectance": {"wavelength_nm": 600, "reflectance_percent": 49}, "interband_ε2": {"0.5 eV": 15, "0.75 eV": 14, "1 eV": 13, "1.25 eV": 17, "1.5 eV": 19, "2 eV": 21, "3 eV": 20, "5 eV": 9.2}, "colour_CIELAB": {"L*": 77, "a*": 0, "b*": -4, "C*": 4}, "sunlight_absorbed_by_an_opaque_piece_percent": 49, "daylight_through_a_10_nm_film_percent": 18, "width_of_hyperbolic_range_eV": 0.0, "absorption_of_a_small_sphere_in_water_um2_per_um3": {"400 to 700 nm": 9.3, "700 to 1350 nm": 3.1}, "mean_interband_ε2_from_800_to_2500_nm": 15}, "structure": {"cell": {"a": 6.819, "c": 3.214}, "sites": [["Mn", "3f", 0.3929, 0, 0], ["Ru", "3g", 0.7297, 0, 0.5], ["Ge", "1a", 0, 0, 0], ["Ge", "2d", "1/3", "2/3", 0.5]], "relaxed_in": "r²SCAN", "starting_structure": "a calculated one from the Alexandria database"}, "ground_state": {"method": "r²SCAN", "program": "dft", "energy_above_hull_meV_per_atom": 0, "magnetic_order": "ferromagnetic"}, "notes_on_the_results": {"notes": ["The free electrons' plasma energy is 2.97 eV (2.3 across c and 4.0 along c). The plasmon is given for light polarised along c, where the crystal conducts best. That polarisation's ε₁ first rises through zero at 0.80 eV, but with an ε₂ of 8.7 that is too damped to count as a plasmon. The lowest zero that is sharp, or has little loss, is the plasmon at 20.11 eV.", "Up to 8 eV, the mean ε₂ of the transitions between bands has local peaks of 26 at 1.8 eV and 27 at 2.6 eV. For light polarised along c, the ε₂ of the transitions between bands is already over 1 at 0.3 eV, the lowest energy that is looked at, so no onset is given. A clear window, in which it stays under 1 just above the plasmon, is looked for only where the plasmon lies under 5 eV.", "At 633 nm, depending on the polarisation, it reflects 51% across c and 48% along c, a contrast of 3 points.", "The absorption of a small sphere of it in water has no strong, clear peak between 0.5 and 5 eV, but rises to 49 μm² per μm³ by 5 eV. The sphere's plasmon needs ε₁ near −3.5 and a small ε₂.", "From 2.73 eV to 3.48 eV, ε₁ is negative for one polarisation and positive for another, and that is the widest of several such stretches. But to count as hyperbolic it has to be larger in size than ε₂ in both, and no such range is 0.05 eV wide. Within that stretch it comes nearest at 3.12 eV, where ε is −2.1 + 19i across c and 3.0 + 20i along c."]}, "run_times": {"this_property": ["r²SCAN single point with independent-particle optics (9 atoms, 1,024 k-points, 147 bands, k·p interpolation between the k-points, spin-polarised): 4.2 min on 4 vCPUs (AMD EPYC)."]}}